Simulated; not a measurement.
{"formula": "TlCuMnTe2Se", "space_group": "P2_1/m", "property": "electric field gradients and quadrupole couplings", "method": {"name": "r²SCAN+rVV10", "program": "dft", "known_error": "In our tests on 74 crystals, none a known magnet or with a U, 83 quadrupole couplings lay typically 10% from the measured ones, but small ones can be far off, and in four salts with nearly degenerate d orbitals Fe's Mössbauer splittings were mostly 1.6 to 3 times too large."}, "notes": ["The gradients are for atoms at rest. Vzz is the tensor's principal value of largest size. A coupling is the size of eQVzz/h, for the isotope's tabulated quadrupole moment Q (Stone, IAEA, INDC(NDS)-0833, 2021). A site's number counts its element's sites in the structure's order.", "Spin–orbit coupling is left out, which can move the gradients at and beside Tl and Te. In our tests it moved some heavy elements' by next to nothing, and Bi's in Bi₂Se₃ by over half.", "We haven't compared a gradient at Tl with measurement, so the known error doesn't cover it.", "The gradients are those of the magnetic state, whose order, uneven filling of the orbitals or slight distortion can give a site a gradient or an asymmetry that the structure's symmetry forbids. Where it makes a site's atoms differ, the largest is given. An NQR line leaves out the hyperfine field of that order, which would split it.", "The remaining notes are on the crystal's structure and ground state.", "Without a U, r²SCAN+rVV10 can turn an insulating sulfide or selenide with moments into a metal, as r²SCAN did GaV₄S₈ in our tests, though most such metals had no gap in HSE06 either.", "r²SCAN+rVV10 can give a metal moments that are too large, or that the real one lacks, and can choose the wrong order."], "values": {"sites": {"Tl": {"Vzz_1e21_V_per_m2": 5.35, "asymmetry": 0.03}, "Cu": {"Vzz_1e21_V_per_m2": -1.87, "asymmetry": 0.73, "Vzz_axis": "towards a neighbouring Te", "isotope": "63Cu", "quadrupole_coupling_size_MHz": 9.96, "highest_NQR_line_MHz": 5.41}, "Mn": {"Vzz_1e21_V_per_m2": 0.54, "asymmetry": 0.18, "isotope": "55Mn", "quadrupole_coupling_size_MHz": 4.32, "highest_NQR_line_MHz": 1.29}, "Te1": {"Vzz_1e21_V_per_m2": -14.9, "asymmetry": 0.26}, "Te2": {"Vzz_1e21_V_per_m2": -9.1, "asymmetry": 0.1}, "Se": {"Vzz_1e21_V_per_m2": -3.04, "asymmetry": 0.62}}}, "structure": {"cell": {"a": 8.351, "b": 3.913, "c": 9.755, "beta": 110.05}, "sites": [["Tl", "2e", 0.2471, 0.25, 0.2393], ["Cu", "2e", 0.4305, 0.25, 0.9132], ["Mn", "2e", 0.8306, 0.25, 0.3564], ["Te", "2e", 0.3984, 0.25, 0.6373], ["Te", "2e", 0.758, 0.25, 0.0569], ["Se", "2e", 0.9626, 0.25, 0.6312]], "relaxed_in": "r²SCAN+rVV10", "starting_structure": "a calculated one from the Open Quantum Materials Database"}, "ground_state": {"method": "r²SCAN+rVV10", "program": "dft", "energy_above_hull_meV_per_atom": 44, "magnetic_order": "ferromagnetic"}, "notes_on_the_results": {"notes": ["By Löwdin's projections, Cu's d orbitals hold 9.76 electrons, and dxy + dx²−y² − (dxz + dyz)/2 − dz² is −0.04, with z along the axis of Vzz. These counts move charge from anions to cations, so they compare only between sites with like neighbours, and to about 0.03 electron. A positive imbalance makes Vzz more positive, but uneven p orbitals, which aren't counted, often outweigh it.", "At Tl, Mn, Te1, Te2 and Se, a coarser mesh of k-points may change the gradient by up to a quarter, or by 0.04 × 10²¹ V/m² where it is small."]}, "run_times": {"this_property": ["r²SCAN+rVV10 single point with electric field gradients, 2 runs (12 atoms, spin-polarised): 1.7 min (320 k-points) and 3.0 min (630 k-points) on 16 vCPUs (Intel Xeon).", "r²SCAN+rVV10 single point (12 atoms, 320 k-points, spin-polarised): 1.9 min on 16 vCPUs (Intel Xeon).", "Together these used 1.7 vCPU-hours."]}}